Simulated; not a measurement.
{"formula": "Sr6Co2RuO12", "space_group": "C2/m", "property": "Bader charges", "method": {"name": "r²SCAN+U (U = 2.3 eV on Co), with Bader's analysis of the density", "program": "our DFT code", "known_error": "In our tests on over 100 crystals, our DFT code's and VASP's mean charges of an element differed by 0.01 e in the median, and by about 0.3 e at most, in perchlorates, where our DFT code's match a calculation with all the electrons."}, "notes": ["Sites are numbered by element in the order of the structure's list, and are given only where an element's atoms differ by 0.05 e or more.", "A Bader charge is not an oxidation state: in a salt it's usually smaller, and in an alloy it also counts how the atoms share the space.", "Our own script averages the atoms' charges, and gives any maximum of the density on a bond between two like atoms of a non-metal or metalloid to those atoms.", "Electrons between the atoms, as in an electride, count as an atom's unless the density has a maximum there.", "The remaining notes are on the crystal's structure and ground state.", "r²SCAN+U can choose the wrong magnetic order, or give one to a crystal that really has none."], "caution": "The crystal's structure or ground state is in some doubt; see the notes after the results.", "structure": {"cell": {"a": 16.437, "b": 5.471, "c": 6.77, "beta": 113.83}, "sites": [["Sr", "4i", 0.1236, 0, 0.7184], ["Sr", "4i", 0.2181, 0, 0.2855], ["Sr", "4i", 0.4519, 0, 0.7101], ["Co", "4i", 0.3321, 0, 0.9996], ["Ru", "2a", 0, 0, 0], ["O", "4e", 0.25, 0.25, 0], ["O", "4i", 0.0537, 0, 0.3197], ["O", "4i", 0.2817, 0, 0.6879], ["O", "4i", 0.3853, 0, 0.3119], ["O", "8j", 0.0823, 0.2495, -0.0001]], "relaxed_in": "r²SCAN+U (U = 2.3 eV on Co)", "starting_structure": "a guess, made by putting other elements into another crystal's structure, and relaxing or resizing it with learned potentials"}, "values": {"mean_charges_e": {"Sr": 1.6, "Co": 1.6, "Ru": 2.07, "O": -1.24}, "charges_of_unlike_sites_e": {"O1": -1.19, "O2": -1.28, "O3": -1.3, "O4": -1.31, "O5": -1.17}, "mean_basin_volumes_Å3": {"Sr": 16.1, "Co": 7.1, "Ru": 9.3, "O": 13.2}}, "ground_state": {"method": "r²SCAN+U", "program": "our DFT code", "energy_above_hull_meV_per_atom": 3, "magnetic_order": "ferromagnetic", "kind_of_order_is_decided_in_this_method": false}, "notes_on_the_results": {"notes": ["The remaining notes are on the crystal's structure and ground state.", "The magnetic order is undecided, since the lowest states are too close to rank with confidence.", "The crystal comes out as a metal with its U, which suits insulators: a U favours moments, and an order of charges or orbitals that would open a gap can be missed.", "The ground state leaves out spin–orbit coupling, which is strong on Ru, and can change or remove the moments, and with them the order and any gap."]}, "run_times": {"this_property": ["Our DFT code, r²SCAN+U single point with Bader charges (21 atoms, 330 k-points, spin-polarised): 2.8 min on 16 vCPUs (AMD EPYC)."]}}